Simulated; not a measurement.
{"formula": "TlHgCl3", "space_group": "Pnma", "property": "relaxed structure and ground state", "method": {"name": "r²SCAN0", "program": "dft", "in_general": "The crystal is relaxed with density functional theory in a plane-wave PAW code, using r²SCAN0, a hybrid of r²SCAN with a quarter of exact exchange, with spin. DFT starts from a learned potential's guess (PET-MAD or PET-OMat) where that lies near the starting structure, and from the starting structure too where the guess goes far. A few collinear magnetic orders are tried wherever a moment survives, and the relaxation keeps the starting symmetry unless such an order lowers it. All this is at 0 K, for perfectly ordered crystals, without zero-point energy, spin–orbit coupling, a Hubbard U or long-range dispersion forces. Here r²SCAN relaxes each crystal first and searches its magnetic orders. r²SCAN0 then relaxes it again on a coarser k-mesh, and its energy is corrected to the usual mesh by the change that r²SCAN shows between the two. In HSE06, where we tested it, that leaves an error of about 2 meV per atom in an insulator, and up to 20 in a metal. Where both functionals give a crystal no moments and a gap of over 0.15 eV, and r²SCAN shows that the coarser mesh displaces its structure, that is corrected in the same way.", "caveats": ["Here k is in the reciprocal axes of the conventional cell. r²SCAN0 is meant for wide gaps. In our tests, those that it put under 5 eV were 0.8 eV too wide on average.", "Spin–orbit coupling, which is left out, may narrow this gap. In our tests on 202 insulators with thallium, pooled over methods from PBE and r²SCAN to hybrids and G₀W₀, it took 0.15 eV off the gap in the median, and up to 1.0."]}, "structure": {"cell": {"a": 9.309, "b": 4.389, "c": 14.077}, "sites": [["Tl", "4c", 0.0445, 0.25, 0.1635], ["Hg", "4c", 0.3288, 0.25, 0.9543], ["Cl", "4c", 0.2321, 0.25, 0.7987], ["Cl", "4c", 0.3443, 0.25, 0.5165], ["Cl", "4c", 0.4539, 0.25, 0.1022]], "relaxed_in": "r²SCAN0", "starting_structure": "a calculated one from the Materials Project", "before_relaxation": {"space_group": "Pnma", "cell": {"a": 9.248, "b": 4.37, "c": 14.073}, "sites": [["Tl", "4c", 0.048, 0.25, 0.1662], ["Hg", "4c", 0.3273, 0.25, 0.9534], ["Cl", "4c", 0.2277, 0.25, 0.7953], ["Cl", "4c", 0.3445, 0.25, 0.5162], ["Cl", "4c", 0.4571, 0.25, 0.1034]]}}, "values": {"volume_Å3_per_atom": 28.75, "density_g_per_cm3": 5.91, "formation_energy_eV_per_atom": -1.012, "band_gap_eV": 4.87, "least_direct_gap_eV": 4.87, "magnetic_order": "none"}, "notes_on_the_results": {"notes": ["Relaxed TlHgCl₃: space group Pnma, 20 atoms in the primitive cell, 28.75 Å³ per atom, 5.91 g/cm³", "Neighbours: Tl has 8 Cl at 3.14 to 3.57 Å [1 more Cl at 3.91 Å]. Hg has 6 Cl (2 at 2.37 to 2.39 and 4 at 2.86 to 3.09 Å, the nearest two 173° apart). Cl1 has 1 Hg at 2.37 Å and 4 Tl (2 at 3.42 and 2 at 3.57 Å). Cl2 has 2 Hg at 2.86 Å and 3 Tl (1 at 3.14 and 2 at 3.19 Å). Cl3 has 3 Hg (1 at 2.39 and 2 at 3.09 Å) and 1 Tl at 3.40 Å. The shortest Tl–Hg distance is 3.96 Å.", "Formation energy: −1.012 eV per atom, from hcp Tl (space group P6_3/mmc), bcc Hg (space group Im-3m; r²SCAN0 puts this form 18 meV per atom lower than α-Hg) and Cl₂ molecules.", "Magnetism: no moments.", "r²SCAN had relaxed the crystal to 28.53 Å³ per atom.", "Band gap (r²SCAN0): 4.87 eV, direct, at a point near k = (0, 0, 0.45). The valence bands are as high at a point near k = (0.25, 0, 0), to within 0.01 eV. Spin–orbit coupling, which is left out, may narrow this gap. In our tests on 202 insulators with thallium, pooled over methods from PBE and r²SCAN to hybrids and G₀W₀, it took 0.15 eV off the gap in the median, and up to 1.0. On this structure r²SCAN's gap is 3.21 eV, and its least direct gap is 3.22 eV. Here k is in the reciprocal axes of the conventional cell. r²SCAN0 is meant for wide gaps. In our tests, those that it put under 5 eV were 0.8 eV too wide on average."]}, "run_times": {"this_calculation": ["r²SCAN single point, 3 runs (20 atoms): from 5 s (6 k-points) to 16 s (72 k-points) on 4 vCPUs (AMD EPYC), summing to 36 s.", "r²SCAN relaxation, 2 runs (20 atoms): 16 s (72 k-points, 2 steps) and 20 s (16 k-points, 10 steps) on 16 vCPUs (Intel Xeon).", "r²SCAN0 relaxation (20 atoms, 6 k-points, 6 steps): 50 s on 16 vCPUs (AMD EPYC).", "r²SCAN single point with band energies, 2 runs (20 atoms, 16 k-points): 14 s (bands at 31 k-points) and 15 s (bands at 61 k-points) on 16 vCPUs (AMD EPYC).", "r²SCAN single point with band energies (20 atoms, 16 k-points, bands at 15 k-points): 12 s on 4 vCPUs (AMD EPYC).", "r²SCAN0 single point with band energies (20 atoms, 12 k-points, bands at 4 k-points): 19 s on 32 vCPUs (AMD EPYC).", "Together these used 44 vCPU-minutes."]}}